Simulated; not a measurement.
{"material": "amorphous Ta₅₁Ti₂₈Al₁₆Nb₅ oxide", "nominal_atomic_percent": {"Al": 5.0, "Nb": 1.56, "O": 68.75, "Ta": 15.94, "Ti": 8.75}, "how_its_cells_were_made": "The learned potential PET-MAD-S 1.6 cooled 6 melts of about 98 atoms (starting temperature 3900 to 4400 K) at 87 to 97 K/ps, with its pressure corrected to DFT's, to 45% of their starting temperature, and then to 300 K in a few ps. VASP, in r²SCAN+rVV10 without spin, then relaxed each glass's atoms and volume at 0 K. Springs kept the hot anions from pairing. So fast a quench leaves more disorder than a real glass has, and the composition may really crystallise or unmix.", "cell": "Number 4 of 6. One cell's values scatter about the glass's.", "atoms_in_the_cell": {"Al": 5, "Nb": 2, "O": 66, "Ta": 15, "Ti": 8}, "structure": {"method": "A learned potential's quench, last relaxed in r²SCAN+rVV10 by our DFT code.", "cubic_cell_side_angstrom": 10.589, "positions_angstrom": {"Al": [[1.73, 0.02, 2.13], [7.03, 6.15, 5.58], [4.35, 5.4, 0.86], [9.1, 3.13, 4.8], [10.32, 1.75, 1.0]], "Nb": [[5.53, 0.31, 3.56], [5.17, 9.5, 8.43]], "O": [[6.8, 0.13, 7.84], [5.71, 7.06, 4.83], [5.02, 9.11, 3.04], [5.31, 8.46, 6.93], [8.95, 10.53, 4.49], [0.24, 3.29, 4.47], [2.98, 4.65, 0.03], [8.55, 2.14, 0.3], [2.35, 1.61, 6.18], [8.25, 3.91, 3.47], [6.07, 2.49, 3.27], [8.32, 10.42, 9.98], [5.12, 5.79, 9.85], [4.02, 0.16, 7.74], [1.38, 10.37, 7.64], [10.0, 6.79, 6.83], [6.69, 8.16, 9.27], [6.32, 4.29, 8.34], [1.24, 4.99, 6.41], [0.62, 6.45, 4.34], [10.06, 8.48, 3.28], [9.26, 1.79, 2.58], [8.36, 6.44, 4.46], [6.42, 4.49, 5.58], [0.43, 9.06, 5.7], [8.11, 6.56, 10.48], [8.22, 8.86, 1.57], [5.19, 2.31, 6.83], [3.88, 7.1, 1.26], [6.22, 10.58, 5.16], [0.03, 3.62, 0.45], [3.72, 2.87, 1.62], [1.51, 0.15, 3.87], [4.01, 6.19, 7.03], [3.1, 3.78, 7.96], [0.18, 3.47, 8.24], [6.11, 2.24, 0.52], [3.97, 8.57, 9.57], [1.41, 1.94, 1.66], [9.83, 8.52, 9.3], [1.57, 4.97, 2.54], [0.03, 1.34, 9.8], [7.97, 2.41, 8.45], [3.24, 9.16, 5.57], [3.26, 1.82, 9.53], [8.84, 4.93, 8.84], [3.36, 6.9, 4.16], [9.43, 0.16, 7.42], [7.16, 0.46, 2.39], [7.24, 6.52, 7.28], [9.62, 6.24, 2.03], [4.03, 1.35, 3.85], [1.83, 8.67, 1.98], [4.74, 5.03, 2.53], [5.55, 0.19, 10.04], [10.54, 10.54, 1.54], [6.62, 6.79, 2.36], [2.24, 6.73, 9.07], [3.22, 3.9, 4.58], [8.21, 8.69, 6.02], [1.47, 9.53, 10.11], [8.01, 1.98, 5.7], [8.94, 4.24, 6.21], [7.41, 4.41, 1.26], [3.4, 0.12, 1.39], [1.1, 6.74, 0.65]], "Ta": [[0.66, 7.11, 2.46], [8.26, 8.45, 10.33], [6.78, 3.2, 6.85], [1.49, 4.63, 4.62], [4.87, 7.21, 2.99], [7.55, 2.69, 1.99], [7.98, 10.56, 6.29], [9.02, 10.25, 2.68], [2.41, 8.05, 0.04], [7.02, 5.98, 9.0], [1.86, 10.36, 5.66], [3.49, 5.42, 8.67], [0.06, 10.29, 8.9], [4.27, 1.39, 0.36], [9.74, 7.77, 5.29]], "Ti": [[9.51, 3.28, 9.42], [4.35, 3.24, 3.3], [8.04, 5.66, 2.58], [7.21, 1.19, 9.7], [10.14, 5.0, 7.29], [3.45, 1.96, 7.52], [4.15, 7.53, 5.82], [1.72, 3.73, 1.16]]}}, "density": {"method": "The volume that VASP's r²SCAN+rVV10 gave after the learned potential's quench.", "known_error": "It was 4% from the measured density (root mean square) in 45 oxide glasses and dense films.", "g_per_cm3": 6.26}, "thermal_conductivity": {"method": "Calculated by the harmonic theory of Allen and Feldman, in r²SCAN+rVV10 without spin, by our plane-wave PAW DFT code. That relaxed the cell's atoms again at its volume, to 0.003 eV/Å, and found its force constants by perturbation theory, at 500 eV and Γ. They were interpolated to 4×4×4 wavevectors, with the long-ranged forces of the Born charges. A mode's diffusivity sums its couplings to the others by the heat flux, and we gave that sum's delta function a Gaussian's standard deviation of 1.2 meV, which is four spacings of the lower half of the modes. The modes have Bose–Einstein statistics, and the structure is frozen at every temperature. Anharmonicity, the long free paths of sound waves, any electrons' heat and a film's interfaces are left out.", "known_error": "It usually reads low, and it failed its check on films. For about 55 bulk oxide glasses at room temperature, it gave a median 0.8 of the measured value, and 0.65 to 1.1 for eight in ten. About a quarter of those were measured as diffusivities, which we multiplied by our own heat capacities. For 19 oxide and nitride films the median was 0.8 too, but that range was 0.5 to 1.6, and it predicted the changes between one laboratory's films no better than assuming none. In–Zn and In–Ga–Zn oxides read 0.45 to 0.75, and no oxide of Hf or Zr could be checked. Other temperatures are nearly unchecked, and the cold values can be much lower still, as Si₃N₄'s was at 100 K.", "at_300_k_w_per_m_k": 0.833, "along_x_y_and_z_at_300_k_w_per_m_k": [0.804, 0.9, 0.797], "by_temperature_w_per_m_k": {"100 K": 0.396, "150 K": 0.557, "200 K": 0.677, "250 K": 0.767, "300 K": 0.833, "400 K": 0.921, "500 K": 0.972, "600 K": 1.0}}, "dielectric_response": {"method": "Perturbation theory in r²SCAN+rVV10 by our DFT code, on a shifted 2×2×2 mesh, with the ions' part from the harmonic modes at Γ. One soft mode can dominate that part in a cell.", "known_error": "These weren't themselves checked against measurements. In 356 oxide cells both constants were a median 2% above those of a method in VASP, whose static constant erred by about 25% against measured oxides. That one was 1.6 to 1.8 times too high for five of nine films with much La or Zr, and only 0.4 to 0.6 of the four highest measured constants, those of Nb₂O₅, SrTa₂O₆, LaLuO₃ and a bismuth borate.", "electronic_dielectric_constant": 4.57, "static_dielectric_constant": 21.0, "mean_born_charges_e": {"Al": 3.28, "Nb": 5.93, "O": -2.45, "Ta": 6.17, "Ti": 5.09}}, "run_times": ["r²SCAN+rVV10 relaxation, perturbation theory with a field and Allen–Feldman sums in our DFT code (96 atoms): 386 s on 16 vCPUs (AMD EPYC)."]}